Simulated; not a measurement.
{"formula": "K3Na2I3Br2", "space_group": "I4/mmm", "property": "relaxed structure and formation energy", "method": {"name": "r²SCAN+rVV10", "program": "our DFT code"}, "notes": ["A learned potential took the relaxation's first steps, and DFT finished it. No distortion of lower symmetry was looked for, except any that an order of spins or orbitals brings, so the crystal may be unstable against one.", "The values with spin–orbit coupling rest on a further run, with no atom moved. All the others leave it out. In our tests on six compounds, our DFT code and VASP differed by 0.01 eV per atom on average in the coupling's effect on the formation energy.", "The hull is built from a list of measured and predicted phases of these elements, in the same method. Most of those were relaxed by a learned potential and then loosely by DFT, which in a few left the potential's cell as it was.", "A label such as K1 counts that element's sites, in the structure's order.", "The formation energy is relative to bcc K, bcc Na, solid I₂ and solid Br₂.", "Our list of phases has no other structure of this formula, so none was compared.", "The gap of a halide in r²SCAN+rVV10 is typically 25 to 35% too narrow, by our tests.", "With spin–orbit coupling a gap in r²SCAN+rVV10 is usually too narrow, so it needn't be nearer the real one than the gap without."], "structure": {"cell": {"a": 5.074, "c": 30.818}, "sites": [["K", "2a", 0, 0, 0], ["K", "4e", 0, 0, 0.3898], ["Na", "4d", 0, 0.5, 0.25], ["I", "2b", 0, 0, 0.5], ["I", "4e", 0, 0, 0.1172], ["Br", "4e", 0, 0, 0.2865]], "relaxed_in": "r²SCAN+rVV10", "before_relaxation": {"source": "a calculated one from the Alexandria database", "space_group": "I4/mmm", "cell": {"a": 5.184, "c": 31.806}, "sites": [["K", "2a", 0, 0, 0], ["K", "4e", 0, 0, 0.3906], ["Na", "4d", 0, 0.5, 0.25], ["I", "2b", 0, 0, 0.5], ["I", "4e", 0, 0, 0.1143], ["Br", "4e", 0, 0, 0.2858]]}}, "values": {"formation_energy_eV_per_atom": -1.655, "energy_above_hull_meV_per_atom": 81, "cohesive_energy_eV_per_atom": 2.89, "band_gap_eV": 3.98, "gap_is_direct": true, "least_direct_gap_eV": 3.98, "density_g_per_cm3": 2.95, "volume_Å3_per_atom": 39.67, "magnetic_order": "none", "formation_energy_with_spin_orbit_eV_per_atom": -1.645, "band_gap_with_spin_orbit_eV": 3.68, "least_direct_gap_with_spin_orbit_eV": 3.68, "dimensions_of_bonding": 3, "is_polar": false, "nearest_neighbours_Å": {"Na–Br": 2.78, "K–Br": 3.18, "K–I": 3.4}, "neighbours": {"K1": "6 I (4 at 3.59 and 2 at 3.61 Å) [KI₆ octahedron]", "K2": "1 Br at 3.18 Å and 5 I (1 at 3.40 and 4 at 3.59 Å) [KBrI₅ octahedron, angles 87 to 93°]", "Na": "4 Br at 2.78 Å [NaBr₄, with angles of 99 and 132°]", "I1": "6 K (2 at 3.40 and 4 at 3.59 Å)", "I2": "5 K (4 at 3.59 and 1 at 3.61 Å)", "Br": "4 Na at 2.78 Å and 1 K at 3.18 Å"}, "shortest_distances_of_other_pairs_Å": {"Na–Na": 3.59}, "lowest_mixture_of_other_formulas": [{"formula": "KI", "space_group": "Fm-3m", "share_of_atoms": 0.6, "formation_energy_eV_per_atom": -1.693, "structure_is_from": "the Materials Project"}, {"formula": "NaBr", "space_group": "Fm-3m", "share_of_atoms": 0.4, "formation_energy_eV_per_atom": -1.8, "structure_is_from": "the Materials Project"}], "energy_above_that_mixture_meV_per_atom": 81}, "notes_on_the_results": {"notes": ["Through its 4 Br, Na shares edges with 4 Na, and corners with 4 Na (Na–Br–Na 132°). That count leaves out K and I.", "No moments survive from a start with parallel spins.", "The band gap is direct, at Γ."], "on_the_method": {"known_error": "On compounds with a large volume per atom in our tests, it missed measured formation enthalpies by 0.06 eV per atom and volumes by 1.7% on average. Its competing phases and elements may have used any of our builds. Put on one zero, their energies agreed within 0.13 meV per atom in nine of ten, but about one magnetic run in fifty ended in another state."}}, "run_times": {"relaxation_and_ground_state": ["The learned potential PET-MAD, first guess at the structure, which DFT may not use (10 atoms): 10 s on 4 vCPUs (Intel Xeon).", "Our DFT code, r²SCAN+rVV10 single point, 2 runs (10 atoms, 25 k-points): 8 s and 15 s (spin-polarised) on 4 vCPUs (Intel Xeon).", "Our DFT code, r²SCAN+rVV10 relaxation (10 atoms, 25 k-points, 7 steps): 26 s on 4 vCPUs (Intel Xeon).", "Our DFT code, r²SCAN+rVV10 relaxation (10 atoms, 128 k-points, 2 steps): 9 s on 16 vCPUs (Intel Xeon).", "Our DFT code, r²SCAN+rVV10 single point with band energies, 2 runs (10 atoms, 25 k-points): 6 s (bands at 4 k-points) and 13 s (bands at 29 k-points) on 4 vCPUs (Intel Xeon).", "Our DFT code, r²SCAN+rVV10+SOC single point with band energies, 2 runs (10 atoms, 25 k-points): 8 s (bands at 6 k-points) and 13 s (with a search for the band edges over many further k-points) on 16 vCPUs (Intel Xeon).", "Together these used 13 vCPU-minutes."]}}